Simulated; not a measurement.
{"formula": "MnNiCuGa", "space_group": "F-43m", "property": "plasma frequency and Fermi velocity", "method": {"name": "r²SCAN", "program": "The DFT code and BoltzTraP2 26.3.1", "known_error": "In our tests on 28 metals, its plasma frequencies missed the measured ones by 13% in the median and were mostly too high, most of all in the magnets Fe and FeSn, at 1.7 and 2.6 times the measured."}, "notes": ["BoltzTraP2 interpolated the bands from 145 irreducible k-points. The sums over the Fermi surface are at 300 K, without spin–orbit coupling. The plasma frequency is Drude's, unscreened. All electrons are taken to have one mean free path λ, which isn't calculated. Correlations that make electrons heavier are left out.", "These are the figures of the magnetic order that is given, and can change much with that order.", "The remaining notes are on the crystal's structure and ground state.", "r²SCAN can give a metal moments that are too large, or that the real one lacks, and can choose the wrong order."], "structure": {"cell": {"a": 5.827}, "sites": [["Mn", "4a", 0, 0, 0], ["Ni", "4b", 0.5, 0.5, 0.5], ["Cu", "4c", 0.25, 0.25, 0.25], ["Ga", "4d", 0.75, 0.75, 0.75]], "relaxed_in": "r²SCAN", "starting_structure": "a calculated one from the Open Quantum Materials Database"}, "values": {"plasma_frequency_eV": 6.37, "rms_fermi_velocity_1e5_m_per_s": 7.17, "resistivity_times_mean_free_path_1e-16_ohm_m2": 9.05, "spin_polarisation_of_current_percent": 54}, "ground_state": {"method": "r²SCAN", "program": "dft", "energy_above_hull_meV_per_atom": 93, "magnetic_order": "ferromagnetic"}, "notes_on_the_results": {"notes": ["The mean plasma frequency is 5.59 eV for the majority spin and 3.06 eV for the minority spin, which add in squares. In these sums the two spins have 0.19 and 0.18 states per eV and atom, with root-mean-square velocities of 8.80 and 4.92 × 10⁵ m/s. With one relaxation time, the current's spin polarisation is 54%, in favour of the majority spin."]}, "run_times": {"this_property": ["r²SCAN single point with band energies, 3 runs (4 atoms, 16×16×16 k-mesh, spin-polarised): from 25 s (bands at 145 k-points) to 43 s (bands at 320 k-points) on 4 vCPUs (Intel Xeon), summing to 1.9 min.", "BoltzTraP2, band interpolation and Boltzmann transport, 2 runs (4 atoms, 7 bands): 13 s (145 irreducible k-points) and 16 s (56 irreducible k-points) on 4 vCPUs (AMD EPYC).", "Together these used 9.3 vCPU-minutes."]}}